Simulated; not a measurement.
{"formula": "RhTeI", "space_group": "P2_1/m", "property": "refractive index and optical absorption", "method": {"name": "r²SCAN+rVV10 by independent particles, moved to HSE06's gap, without excitons, local fields, phonons or spin–orbit coupling", "program": "dft", "known_error": "In our tests on 54 crystals with direct gaps over 1.2 eV, it missed the refractive index measured below the gap by 3% on average, while Abbe numbers were about a quarter too high, and absorption near the edge was often only half the measured."}, "notes": ["Local fields would lower the index and the absorption most for light polarised perpendicular to its layers. In our tests on four layered semiconductors, that index less the one within the layers was 0.2 to 0.6 too high, so a large birefringence may be half the real one, and a small one many times too small or of the wrong sign. If p, d or f levels of Te and I form a band edge, spin–orbit coupling mixes them, which can brighten a weak or forbidden transition, though not one that parity forbids, and can shrink the spread between polarisations.", "The onsets share the error of HSE06's gap. In our tests on 13 compounds of Ru, Rh or Os without moments, to which it gave under 2.3 eV, HSE06's gap was always wider than the measured one, by 0.35 eV on average.", "Coordinates of k are in the reciprocal axes of the conventional cell.", "The remaining notes are on the crystal's structure and ground state.", "With spin–orbit coupling a gap in r²SCAN+rVV10 is usually too narrow, so it needn't be nearer the real one than the gap without."], "caution": "Some of these results are doubtful; see the notes after them.", "structure": {"cell": {"a": 6.979, "b": 3.864, "c": 6.196, "beta": 92.15}, "sites": [["Rh", "2e", 0.2426, 0.25, 0.006], ["Te", "2e", 0.9192, 0.25, 0.7859], ["I", "2e", 0.59, 0.25, 0.2463]], "relaxed_in": "r²SCAN+rVV10", "starting_structure": "a calculated one from the Alexandria database"}, "values": {"refractive_index_at_long_wavelengths": 3.59, "electronic_permittivity": 12.9, "refractive_index_at_589_nm": 4.33, "refractive_index_at_589_nm_by_polarisation": {"at 10° from c": 3.32, "at 12° from a": 4.69, "along b": 4.86}, "birefringence_at_long_wavelengths": 0.516, "birefringence_at_589_nm": 1.54, "abbe_number": null, "onset_of_direct_absorption_at_1_per_μm_eV": 1.43, "onset_above_band_gap_eV": 0.3, "onset_of_direct_absorption_at_10_per_μm_eV": 1.64, "direct_absorption_at_589_nm_per_μm": 32, "efficiency_of_an_ideal_solar_cell_0.5_μm_thick_by_direct_absorption_percent": 24.3}, "ground_state": {"method": "r²SCAN+rVV10", "program": "dft", "energy_above_hull_meV_per_atom": 7, "magnetic_order": "none"}, "notes_on_the_results": {"notes": ["Every transition is moved up by 0.55 eV, which makes the least direct gap 1.39 eV, as in HSE06. The band gap in HSE06 is 1.13 eV, and without phonons nothing is absorbed between the two.", "The transition across r²SCAN+rVV10's least direct gap, at a point near k = (0.5, 0, −0.29), is weak: its Kane energy 2|p|²/m is 0.53 eV, as a mean over polarisations. The first transition at that point whose mean Kane energy is 1 eV or more lies 0.85 eV higher.", "Some polarisation reaches 1 per μm at 1.39 eV, and at 1.51 eV all of them do, a spread of 0.13 eV. The first polarisation lies at 16° from c and the last along b, 90° apart.", "Up to 8 eV, the mean ε₂, smoothed by 0.1 eV, has peaks of 17 at 2.4 eV and 6.3 at 6.5 eV.", "Light of 589 nm lies above the direct gap, so the index there is the real part of a complex one, which we haven't tested and which can change fast with the wavelength. The mean index doesn't rise from 656 nm to 486, where it is 4.52 and 3.59, so it has no Abbe number.", "Sunlight (AM1.5G) offers 43.4 mA/cm² above the band gap of 1.13 eV, of which a film 500 nm thick on a mirror, with no reflection at its front, absorbs 31.9 by direct transitions. With only the radiative loss of a perfect absorber with that gap, a film's efficiency would be 24.3%.", "Spin–orbit coupling, which is left out, narrows the least direct gap by 0.13 eV, and may move the onsets by as much.", "The remaining notes are on the crystal's structure and ground state.", "The crystal's relaxation moved far from the starting structure.", "The crystal lies 7 meV per atom above another structure of this formula, one from our own calculations in space group F-43m.", "In our tests on compounds of Rh, Ir, Pd, Pt or Au with oxygen or a halogen, so narrow a gap in r²SCAN+rVV10 was typically 45 to 65% narrower than HSE06's, which may itself be too wide."]}, "run_times": {"this_property": ["HSE06 single point with band energies (6 atoms, 96 k-points, bands at 11 k-points): 34 s on 16 vCPUs (Intel Xeon).", "HSE06 single point (6 atoms, 96 k-points): 32 s on 16 vCPUs (Intel Xeon).", "r²SCAN+rVV10 single point with independent-particle optics (6 atoms, 210 k-points, 105-point k-mesh for the optics, 91 bands, k·p interpolation between the k-points): 70 s on 4 vCPUs (Intel Xeon).", "r²SCAN+rVV10 single point with independent-particle optics (6 atoms, 210 k-points, 1 k-point for the optics, 20 empty bands): 32 s on 4 vCPUs (Intel Xeon).", "Together these used 24 vCPU-minutes."]}}